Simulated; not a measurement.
{"formula": "MgCu4Al", "space_group": "F-43m", "property": "electric field gradients and quadrupole couplings", "method": {"name": "r²SCAN", "program": "dft", "known_error": "In our tests on 74 crystals, 83 quadrupole couplings of various elements lay typically 10% from the measured ones, and within 25% four times in five, though small ones can be far off."}, "notes": ["The gradients are for atoms at rest. Vzz is the tensor's principal value of largest size. A coupling is the size of eQVzz/h, for the isotope's tabulated quadrupole moment Q (Stone, IAEA, INDC(NDS)-0833, 2021)."], "structure": {"cell": {"a": 6.841}, "sites": [["Mg", "4a", 0, 0, 0], ["Cu", "16e", 0.6248, 0.6248, 0.6248], ["Al", "4c", 0.25, 0.25, 0.25]], "relaxed_in": "r²SCAN", "starting_structure": "a calculated one from the Alexandria database"}, "values": {"sites": {"Mg": {"Vzz_1e21_V_per_m2": 0.0}, "Cu": {"Vzz_1e21_V_per_m2": -6.49, "asymmetry": 0.0, "Vzz_axis": "along ⟨111⟩", "isotope": "63Cu", "quadrupole_coupling_size_MHz": 34.5, "highest_NQR_line_MHz": 17.3}, "Al": {"Vzz_1e21_V_per_m2": 0.0}}}, "ground_state": {"method": "r²SCAN", "program": "dft", "energy_above_hull_meV_per_atom": 57, "magnetic_order": "none"}, "notes_on_the_results": {"notes": ["Among the atoms of Cu, Vzz lies along 4 different directions.", "By Löwdin's projections, Cu's d orbitals hold 9.78 electrons, and dxy + dx²−y² − (dxz + dyz)/2 − dz² is +0.01, with z along the axis of Vzz. These counts move charge from anions to cations, so they compare only between sites with like neighbours, and to about 0.03 electron. A positive imbalance makes Vzz more positive, but uneven p orbitals, which aren't counted, often outweigh it."]}, "run_times": {"this_property": ["r²SCAN single point with electric field gradients, 2 runs (6 atoms): 12 s (13×13×13 k-mesh) and 18 s (17×17×17 k-mesh) on 4 vCPUs (AMD EPYC).", "r²SCAN single point (6 atoms, 10×10×10 k-mesh): 9 s on 4 vCPUs (AMD EPYC).", "Together these used 2.6 vCPU-minutes."]}}